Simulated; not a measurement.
{"property": "adsorption energy", "adsorbate": "SiHCl3", "adsorbate_name": "trichlorosilane", "adsorbate_formula": "HCl3Si", "surface": "bare Ta(110)", "series": ["Adsorption of the chlorosilanes on bare Ta(110), changing the number of Cl", "Adsorption of SiHCl3 on the close-packed faces of bare metals, changing the metal"], "definition": "The energy of the slab with one adsorbate, less those of the relaxed clean slab and the free adsorbate, so that a negative one means binding. It has no zero-point, thermal or spin–orbit term.", "method": "Plane-wave PAW DFT, with a dipole correction and Gaussian smearing of 0.2 eV, extrapolated to none. r²SCAN+rVV10 relaxed the slabs at a cutoff of 570 eV with a shifted 3×3 mesh. rev-vdW-DF2 and vdW-DF2 each relaxed the lowest structure and its references again, with no search of its own (so a looser form may be lower in it) and with the slab scaled to its own lattice, at 510 eV (570 for vdW-DF2). The free adsorbate is in a box, at Γ with 0.01 eV of smearing. The DFT code's cutoffs are the middle of a smooth edge, and its single points have its search for lower electronic states. The slab's runs have no spin.", "slab": "The slab was cut from the bulk crystal, with 4 atomic layers. The lowest 2 are held at the bulk's places. Its cell has 64 Ta, and one adsorbate on one side, which is 0.81 per nm².", "search": "The learned potential PET-MAD with D3 and another learned potential proposed poses from 208 starts and 48 further moves. DFT took a few steps in 15 trials, and went on to relax 7. The search was for the whole molecule, and didn't look for its reactions, whose products may lie much lower. Starts were put in contact, so a barrier may lie between the gas and a structure here.", "known_errors": "Against 16 measured energies of NH₃ and small organic molecules on Cu, Ag, Au and Pt, r²SCAN+rVV10 failed our check. It missed them by 0.22 eV on average (31% of their mean), always binding too strongly, and changes between like cases by 0.22 eV (42%). The other methods' errors in the energies were 11% in rev-vdW-DF2, 34% in vdW-DF2 and 55% in RPBE (4 cases). None of those adsorbates had Cl or Si. Against the RPA on its own structures, on Cu, Ru, Mo and TiN, r²SCAN+rVV10 bound molecules more strongly by 0.42 eV on average (44%, in 38 cases), and atoms and radicals by 0.45 eV (12%, in 17). rev-vdW-DF2 did so by 21% and 13%. In 70 random cases, two searches that were at least as thorough as this one differed by over 0.05 eV in five (by up to 1.2 eV, or about 50%), and in a sixth only one of them found a minimum with the molecule whole. So a lower structure is missed in a few per cent or more. In 25 cases, 1.3 to 2 times the area moved the energy by 0.02 eV on average (1%), and 0.19 at most. On ten metallic faces two more held layers moved CO's and O's energies by 0.06 eV on average (2%), and by 0.13 at most.", "adsorption_energy_eV": {"r²SCAN+rVV10": -0.51, "rev-vdW-DF2": -0.38, "vdW-DF2": -0.33}, "agreement": "The 3 functionals agree on the sign. They span 0.18 eV, or 35% of r²SCAN+rVV10's value.", "lower_product_from_another_start": {"about": "So in r²SCAN+rVV10 the whole adsorbate is at best metastable. The barrier to this wasn't calculated and may be high, and other products may lie lower.", "binding": "It is split into ClSi (bonded to the surface's Ta), H (bonded to the surface's Ta) and 2 × Cl (bonded to the surface's Ta). Within the adsorbate 1 Si–H and 2 Si–Cl bonds opened.", "energy_from_the_same_zero_eV": {"r²SCAN+rVV10": -6.69, "rev-vdW-DF2": -5.85, "vdW-DF2": -4.73}}, "log10_of_the_desorption_rate_per_s": {"about": "Only an estimate, which takes the binding energy for the barrier. Its prefactor of 1e16 per second is assumed, and could be off by two or three powers of ten. Each 0.1 eV of error in the energy is about another, and r²SCAN+rVV10 mostly binds too strongly, so the true rate is probably higher, and may lie outside the range. A reaction may come first.", "150 °C": {"r²SCAN+rVV10": 10, "range_over_the_functionals": [10, 12]}, "300 °C": {"r²SCAN+rVV10": 12, "range_over_the_functionals": [12, 13]}}, "in_r²SCAN+rVV10": {"geometry": {"about": "A bond here is a distance within 0.4 Å of the sum of two covalent radii, or 0.3 Å with H.", "binding": "3 of its Cl are each bonded to 1 Ta of the surface.", "bonds_to_the_surface": {"adsorbate Cl (which had bonds to 1 Si) to surface Ta": {"ang": [2.95, 2.95, 2.95], "bond_index_ICOBI": [0.14, 0.14, 0.14]}}, "height_of_its_lowest_Cl_over_the_outermost_Ta_ang": 3.01, "its_most_changed_bonds_free_and_adsorbed_ang": {"Si–Cl": [[2.03, 2.044], [2.03, 2.044], [2.03, 2.042]], "Si–H": [[1.466, 1.467]]}, "largest_move_in_the_slab_but_for_H_ang": {"Ta": 0.09}, "shortest_distance_to_its_periodic_images_ang": 8.1}, "parts_of_the_energy_eV": {"straining_the_slab": 0.08, "straining_the_adsorbate": 0.01, "joining_the_two_in_those_shapes": -0.6}, "rVV10's_term_within_the_whole_eV": -0.45, "bader_charges_e": {"net_on_the_adsorbate's_atoms": -0.15, "at_its_closest_bonds_before_and_after": {"adsorbate Cl (which had bonds to 1 Si)": [-0.77, -0.81], "surface Ta": [-0.13, -0.01]}}, "dipole_of_the_free_adsorbate_debye": 0.76, "work_function_clean_and_covered_eV": [4.98, 3.88], "d_band_centre_of_the_clean_site_from_the_fermi_level_eV": {"Ta": 1.24}, "vibrations": {"about": "Harmonic and unscaled. The slab is fixed but for atoms bonded to the adsorbate (unless 6.5 or more times as heavy as their partner), so some modes are partly the slab's. The zero-point change is with all of it fixed. The adsorbed list has only modes with over 12% of their kinetic energy on the adsorbate. Modes against the surface are rough, and those under 100 cm⁻¹ aren't listed.", "free_per_cm": [2303, 805, 803, 595, 593, 489, 250, 173, 173], "adsorbed_per_cm": [2296, 747, 745, 554, 552, 453, 224, 170, 164, 106, 103], "change_of_zero_point_energy_on_adsorption_eV": 0.0}, "structure": {"about": "In Å, from the slab's nearest atom, with z along the outward normal.", "cell_ang": [[11.41, 0.0, 0.0], [-3.803, 10.757, 0.0], [0.0, 0.0, 28.0]], "adsorbate": ["Si -1.57 -0.92 3.63", "H -1.57 -0.92 5.09", "Cl -1.77 -2.84 2.95", "Cl 0.17 -0.09 2.94", "Cl -3.14 0.19 2.94"], "nearest_atoms_of_the_slab": ["Ta 0.00 0.00 0.00", "Ta -2.89 0.02 0.01", "Ta -1.91 -2.70 0.00", "Ta -5.74 0.00 -0.08", "Ta -3.82 2.71 -0.08", "Ta 2.87 0.00 -0.08", "Ta -0.95 -5.41 -0.08", "Ta 0.98 -2.72 -0.09", "Ta -0.95 2.69 -0.09", "Ta -4.77 -2.71 -0.09"]}}, "as_the_other_functionals_relaxed_it": {"rev-vdW-DF2": {"lattice_longer_by_percent": 0.2, "binding": "1 of its Cl is bonded to 1 Ta of the surface.", "bond_from_its_Cl_to_Ta_ang": 3.12}, "vdW-DF2": {"lattice_longer_by_percent": 2.7, "binding": "No atom of it is within bonding distance of the surface, and it has no ordinary hydrogen bond.", "distance_from_its_Cl_to_Ta_ang": 4.02}}, "orbital_levels_from_the_vacuum_eV": {"about": "An empty level within 1.2 eV of the vacuum is left out.", "r²SCAN+rVV10": {"free_adsorbate": {"highest_filled": -8.33}}}, "runs_below": "They are those on the slab with its adsorbate, and any that ran out of memory. The references' had like inputs, and are left out with their warnings. The first steps were stopped after six on purpose, which the DFT code can call a failure.", "run_times": ["relaxations with a learned potential, and not DFT (69 atoms): 22 s on one shared H100.", "search for poses with the learned potential PET-MAD-S 1.6.0 and D3 (69 atoms): 681 s on 16 vCPUs (AMD EPYC).", "run in the DFT code that needed more memory, 21 runs: 141 to 841 s each on 8 vCPUs (AMD EPYC, Intel Xeon).", "r²SCAN+rVV10 first steps from several poses in the DFT code, 4 runs (69 atoms): 912 to 1,943 s each on 16 vCPUs (AMD EPYC, Intel Xeon).", "r²SCAN+rVV10 relaxation, 7 runs (69 atoms): 524 to 2,432 s each on 16 vCPUs (AMD EPYC, Intel Xeon).", "r²SCAN+rVV10 forces at displaced structures, for vibrations, in the DFT code (69 atoms): 16,002 s on 16 vCPUs (Intel Xeon).", "r²SCAN+rVV10 single point, 2 runs (69 atoms): 626 to 917 s each on 16 vCPUs (AMD EPYC, Intel Xeon).", "rev-vdW-DF2 relaxation, 2 runs (69 atoms): 240 to 2,595 s each on 16 vCPUs (AMD EPYC, Intel Xeon).", "rev-vdW-DF2 single point, 2 runs (69 atoms): 138 to 191 s each on 16 vCPUs (Intel Xeon).", "vdW-DF2 relaxation, 2 runs (69 atoms): 330 to 3,080 s each on 16 vCPUs (AMD EPYC, Intel Xeon).", "vdW-DF2 single point, 2 runs (69 atoms): 152 to 185 s each on 16 vCPUs (AMD EPYC)."]}